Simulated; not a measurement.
{"series": "Metals through monolayer InSe with one Se vacancy in the upper face", "what_changes": "the metal", "about": "These values are gathered from the members' own records, and the series may have further members that aren't given here. A pair of members is compared in the methods that have both. The methods disagree on it if two put it in opposite orders, each by more than any stated margin, and it's otherwise too close to tell if one is within that margin. Signs are counted likewise. A percentage is null where the mean size is within the margin. Agreement between methods doesn't show that they're right.", "quantities": [{"quantity": "the barrier for one neutral atom to pass through, from where it lands on the upper face (0 where it falls into the opening; a low one can hide a deep trap, as it leaves out the energy to get away), in eV", "methods_and_checks": ["Plane-wave PAW DFT in our DFT code, on a neutral, free-standing sheet. r²SCAN+rVV10 (in TaS₂ and NbS₂, rev-vdW-DF2) relaxed the minima and paths, which the learned potential PET-MAD-S 1.6 proposed, and the other functionals are single points at its structures. The barriers are unchecked, as we found no measured one for a metal's passage through a known opening. Against related measurements, mostly on supported sheets or bulk crystals, r²SCAN+rVV10 missed two of our marks. Taking a top under the free atom's energy plus 0.3 eV as passable, it gave 4 of 5 reported outcomes (3 of them inferred with DFT's help), but not the only one that was blocked, Au at bilayer silica. For K on graphene it gave a binding 46% (0.46 eV) stronger, and a height just over 7% lower, than those on graphite, against marks of 25% and 7%. It met our marks on 6 bond lengths in graphene's holes (1.2% off on average; 4 are EXAFS fits of N-doped carbon powders) and on adatoms' sites and magnetism (5 of 6 right, but not Co's site). The search can miss a lower path or minimum. A second one, with other random starts and twice the effort, moved 5 of 58 random cases' barriers by over 0.1 eV: one down by 0.4 eV (53%), and four up by 8 to 14%. Another learned potential led DFT to a barrier over 0.1 eV lower in 2 of 27 (by 4 to 5%), and to such a deeper minimum in 1 of 28 (by 7% of its binding). Cells about twice as large moved 10 barriers by 0.05 eV on average (1.5% of their mean, but 45% of the smallest), and their binding energies by up to 7%, though the cases that depend most on the k-mesh weren't among them. In 4 cases VASP, on the same structures, differed by up to 0.02 eV in the barrier (at most 8%) and up to 0.13 eV in the binding energy (29% of that one)."], "members": [{"member": "Li", "r²SCAN+rVV10": 1.18, "HSE06+rVV10": 1.15, "rev-vdW-DF2": 1.1, "RPBE": 1.12}, {"member": "Na", "r²SCAN+rVV10": 2.04, "HSE06+rVV10": 2.08, "rev-vdW-DF2": 1.92, "RPBE": 2.08}, {"member": "Mg", "note": "A trap lies on the path, out of which the atom has to climb about 1.4 eV in r²SCAN+rVV10, more than the barrier from above. On the way from below the atom meets a trap, out of which it has to climb about 1.0 eV in r²SCAN+rVV10, more than the barrier from that side. In r²SCAN+rVV10 the opening holds the atom 1.2 eV more tightly than the perfect sheet does, so getting away costs more than passing.", "r²SCAN+rVV10": 0.8, "HSE06+rVV10": 0.78, "rev-vdW-DF2": 0.64, "RPBE": 0.71}, {"member": "Al", "note": "A trap lies on the path, out of which the atom has to climb about 2.1 eV in r²SCAN+rVV10, more than the barrier from above. On the way from below the atom meets a trap, out of which it has to climb about 1.8 eV in r²SCAN+rVV10, more than the barrier from that side.", "r²SCAN+rVV10": 0.96, "HSE06+rVV10": 1.0, "rev-vdW-DF2": 0.88, "RPBE": 0.88}, {"member": "K", "r²SCAN+rVV10": 3.13, "HSE06+rVV10": 3.03, "rev-vdW-DF2": 2.85, "RPBE": 3.13}, {"member": "Ca", "note": "On the way from below the atom meets a trap, out of which it has to climb about 1.8 eV in r²SCAN+rVV10, more than the barrier from that side. In r²SCAN+rVV10 the opening holds the atom 1.9 eV more tightly than the perfect sheet does, so getting away costs more than passing.", "r²SCAN+rVV10": 1.24, "HSE06+rVV10": 1.24, "rev-vdW-DF2": 1.11, "RPBE": 1.35}, {"member": "Sc", "r²SCAN+rVV10": 0.82, "HSE06+rVV10": 0.79, "rev-vdW-DF2": 0.78, "RPBE": 0.81}, {"member": "Ti", "note": "On the way from below the atom meets a trap, out of which it has to climb about 0.8 eV in r²SCAN+rVV10, more than the barrier from that side. In r²SCAN+rVV10 the opening holds the atom 2.6 eV more tightly than the perfect sheet does, so getting away costs more than passing.", "r²SCAN+rVV10": 0.64, "HSE06+rVV10": 0.64, "rev-vdW-DF2": 0.52}, {"member": "V", "note": "A trap lies on the path, out of which the atom has to climb about 0.9 eV in r²SCAN+rVV10, more than the barrier from above. On the way from below the atom meets a trap, out of which it has to climb about 0.8 eV in r²SCAN+rVV10, more than the barrier from that side. In r²SCAN+rVV10 the opening holds the atom 2.4 eV more tightly than the perfect sheet does, so getting away costs more than passing.", "r²SCAN+rVV10": 0.69, "HSE06+rVV10": 0.76, "rev-vdW-DF2": 0.37, "RPBE": 0.5}, {"member": "Cr", "note": "A trap lies on the path, out of which the atom has to climb about 1.2 eV in r²SCAN+rVV10, more than the barrier from above. On the way from below the atom meets a trap, out of which it has to climb about 1.2 eV in r²SCAN+rVV10, more than the barrier from that side.", "r²SCAN+rVV10": 0.78, "HSE06+rVV10": 0.84, "rev-vdW-DF2": 0.69, "RPBE": 0.82}, {"member": "Mn", "note": "From below the atom can stop at a height of -4.1 Å, but a way that never rises more than 0.1 eV above that leads on to a minimum that is 0.30 eV lower, in r²SCAN+rVV10 on the coarser k-mesh. So that minimum is taken as the landing. A trap lies on the path, out of which the atom has to climb about 1.0 eV in r²SCAN+rVV10, more than the barrier from above. On the way from below the atom meets a trap, out of which it has to climb about 0.7 eV in r²SCAN+rVV10, more than the barrier from that side. In r²SCAN+rVV10 the cell's moment is 3 μB at the upper landing and 5 at the top, so the barrier assumes that the spin changes freely on the way. In r²SCAN+rVV10 the opening holds the atom 2.0 eV more tightly than the perfect sheet does, so getting away costs more than passing.", "r²SCAN+rVV10": 0.64, "HSE06+rVV10": 0.48, "rev-vdW-DF2": 0.66, "RPBE": 0.8}, {"member": "Fe", "r²SCAN+rVV10": 0.97, "HSE06+rVV10": 0.85, "rev-vdW-DF2": 0.88, "RPBE": 0.96}, {"member": "Co", "note": "On the way from below the atom meets a trap, out of which it has to climb about 0.6 eV in r²SCAN+rVV10, more than the barrier from that side.", "r²SCAN+rVV10": 0.76, "HSE06+rVV10": 0.65, "rev-vdW-DF2": 0.73, "RPBE": 0.8}, {"member": "Ni", "note": "On the way from below the atom meets a trap, out of which it has to climb about 0.8 eV in r²SCAN+rVV10, more than the barrier from that side.", "r²SCAN+rVV10": 0.94, "HSE06+rVV10": 0.87, "rev-vdW-DF2": 0.84, "RPBE": 0.91}, {"member": "Cu", "note": "A trap lies on the path, out of which the atom has to climb about 1.1 eV in r²SCAN+rVV10, more than the barrier from above. On the way from below the atom meets a trap, out of which it has to climb about 0.7 eV in r²SCAN+rVV10, more than the barrier from that side. In r²SCAN+rVV10 the opening holds the atom 1.5 eV more tightly than the perfect sheet does, so getting away costs more than passing.", "r²SCAN+rVV10": 0.78, "rev-vdW-DF2": 0.64, "RPBE": 0.73}, {"member": "Ga", "note": "A trap lies on the path, out of which the atom has to climb about 1.8 eV in r²SCAN+rVV10, more than the barrier from above.", "r²SCAN+rVV10": 1.58, "HSE06+rVV10": 1.6, "rev-vdW-DF2": 1.47, "RPBE": 1.55}, {"member": "Sr", "note": "A trap lies on the path, out of which the atom has to climb about 1.6 eV in r²SCAN+rVV10, more than the barrier from above. In r²SCAN+rVV10 the opening holds the atom 1.9 eV more tightly than the perfect sheet does, so getting away costs more than passing.", "r²SCAN+rVV10": 1.13, "HSE06+rVV10": 1.02, "rev-vdW-DF2": 0.74, "RPBE": 1.01}, {"member": "Y", "note": "A trap lies on the path, out of which the atom has to climb about 1.5 eV in r²SCAN+rVV10, more than the barrier from above. On the way from below the atom meets a trap, out of which it has to climb about 2.0 eV in r²SCAN+rVV10, more than the barrier from that side. The finer k-mesh moved r²SCAN+rVV10's barrier from 0.68 to 0.81 eV, so it probably depends on the cell's size too.", "r²SCAN+rVV10": 0.81, "HSE06+rVV10": 0.75, "RPBE": 1.01}, {"member": "Zr", "note": "On the way from below the atom meets a trap, out of which it has to climb about 1.0 eV in r²SCAN+rVV10, more than the barrier from that side. In r²SCAN+rVV10 the opening holds the atom 3.5 eV more tightly than the perfect sheet does, so getting away costs more than passing.", "r²SCAN+rVV10": 0.81, "HSE06+rVV10": 0.77, "rev-vdW-DF2": 0.66, "RPBE": 0.76}, {"member": "Nb", "note": "A trap lies on the path, out of which the atom has to climb about 1.7 eV in r²SCAN+rVV10, more than the barrier from above. On the way from below the atom meets a trap, out of which it has to climb about 1.4 eV in r²SCAN+rVV10, more than the barrier from that side. The highest hop stays outside the sheet, on one face, so the crossing itself is easier than the barrier. A negative barrier means that those single points put the top's structure under the landing's, so that they show no barrier at that structure. In r²SCAN+rVV10 the cell's moment is 1 μB at the upper landing and 3 at the top, so the barrier assumes that the spin changes freely on the way.", "r²SCAN+rVV10": 1.57, "HSE06+rVV10": 1.6, "rev-vdW-DF2": 1.11, "RPBE": 0.94}, {"member": "Mo", "note": "A trap lies on the path, out of which the atom has to climb about 3.0 eV in r²SCAN+rVV10, more than the barrier from above. On the way from below the atom meets a trap, out of which it has to climb about 2.6 eV in r²SCAN+rVV10, more than the barrier from that side. The highest hop stays outside the sheet, on one face, so the crossing itself is easier than the barrier. In r²SCAN+rVV10 the opening holds the atom 3.5 eV more tightly than the perfect sheet does, so getting away costs more than passing.", "r²SCAN+rVV10": 1.17, "HSE06+rVV10": 1.16, "rev-vdW-DF2": 1.08, "RPBE": 1.02}, {"member": "Ru", "note": "A trap lies on the path, out of which the atom has to climb about 4.2 eV in r²SCAN+rVV10, more than the barrier from above. On the way from below the atom meets a trap, out of which it has to climb about 3.1 eV in r²SCAN+rVV10, more than the barrier from that side. In r²SCAN+rVV10 the cell's moment is 2 μB at the upper landing and 4 at the top, so the barrier assumes that the spin changes freely on the way.", "r²SCAN+rVV10": 1.95, "HSE06+rVV10": 1.8, "rev-vdW-DF2": 1.85, "RPBE": 1.77}, {"member": "Rh", "note": "From below the atom can stop at a height of -3.4 Å, but a way that never rises more than 0.1 eV above that leads on to a minimum that is 0.50 eV lower, in r²SCAN+rVV10 on the coarser k-mesh. So that minimum is taken as the landing. A trap lies on the path, out of which the atom has to climb about 1.5 eV in r²SCAN+rVV10, more than the barrier from above. On the way from below the atom meets a trap, out of which it has to climb about 0.9 eV in r²SCAN+rVV10, more than the barrier from that side.", "r²SCAN+rVV10": 1.06, "HSE06+rVV10": 0.98, "rev-vdW-DF2": 0.75, "RPBE": 0.86}, {"member": "Pd", "note": "A trap lies on the path, out of which the atom has to climb about 2.3 eV in r²SCAN+rVV10, more than the barrier from above. On the way from below the atom meets a trap, out of which it has to climb about 1.6 eV in r²SCAN+rVV10, more than the barrier from that side.", "r²SCAN+rVV10": 1.54, "HSE06+rVV10": 1.46, "rev-vdW-DF2": 1.38, "RPBE": 1.54}, {"member": "Ag", "r²SCAN+rVV10": 1.33, "HSE06+rVV10": 1.35, "rev-vdW-DF2": 1.24, "RPBE": 1.38}, {"member": "Cd", "r²SCAN+rVV10": 1.24, "HSE06+rVV10": 1.3, "rev-vdW-DF2": 1.29, "RPBE": 1.5}, {"member": "In", "r²SCAN+rVV10": 1.56, "HSE06+rVV10": 1.47, "rev-vdW-DF2": 1.54, "RPBE": 1.83}, {"member": "Sn", "note": "A trap lies on the path, out of which the atom has to climb about 2.6 eV in r²SCAN+rVV10, more than the barrier from above. In r²SCAN+rVV10 the cell's moment is 2 μB at the upper landing and 0 at the top, so the barrier assumes that the spin changes freely on the way.", "r²SCAN+rVV10": 2.38, "HSE06+rVV10": 2.25, "rev-vdW-DF2": 1.75, "RPBE": 1.97}, {"member": "Sb", "note": "The finer k-mesh moved r²SCAN+rVV10's binding energy from 2.68 to 3.01 eV, so it probably depends on the cell's size too. The finer k-mesh moved r²SCAN+rVV10's barrier from 2.95 to 3.24 eV, so it probably depends on the cell's size too.", "r²SCAN+rVV10": 3.24, "HSE06+rVV10": 3.25, "rev-vdW-DF2": 2.64, "RPBE": 2.34}, {"member": "Cs", "note": "The finer k-mesh moved r²SCAN+rVV10's barrier from 3.24 to 3.53 eV, so it probably depends on the cell's size too.", "r²SCAN+rVV10": 3.53, "HSE06+rVV10": 3.32, "rev-vdW-DF2": 2.99, "RPBE": 3.01}, {"member": "Hf", "note": "A trap lies on the path, out of which the atom has to climb about 1.0 eV in r²SCAN+rVV10, more than the barrier from above. The highest hop stays outside the sheet, on one face, so the crossing itself is easier than the barrier. The finer k-mesh moved r²SCAN+rVV10's barrier from 0.31 to 0.38 eV, so it probably depends on the cell's size too. At the landing from below the guest has pulled one of the sheet's atoms from its place, so the opening has changed.", "r²SCAN+rVV10": 0.38, "HSE06+rVV10": 0.48, "rev-vdW-DF2": 0.29, "RPBE": 0.28}, {"member": "Ta", "note": "A trap lies on the path, out of which the atom has to climb about 0.9 eV in r²SCAN+rVV10, more than the barrier from above. On the way from below the atom meets a trap, out of which it has to climb about 0.9 eV in r²SCAN+rVV10, more than the barrier from that side. The finer k-mesh moved r²SCAN+rVV10's barrier from 0.43 to 0.51 eV, so it probably depends on the cell's size too.", "r²SCAN+rVV10": 0.51, "HSE06+rVV10": 0.39, "rev-vdW-DF2": 0.36, "RPBE": 0.51}, {"member": "W", "note": "A trap lies on the path, out of which the atom has to climb about 3.6 eV in r²SCAN+rVV10, more than the barrier from above. On the way from below the atom meets a trap, out of which it has to climb about 2.8 eV in r²SCAN+rVV10, more than the barrier from that side. The highest hop stays outside the sheet, on one face, so the crossing itself is easier than the barrier. In r²SCAN+rVV10 the cell's moment is 4 μB at the upper landing and 2 at the top, so the barrier assumes that the spin changes freely on the way. In r²SCAN+rVV10 the opening holds the atom 4.4 eV more tightly than the perfect sheet does, so getting away costs more than passing. The finer k-mesh moved r²SCAN+rVV10's barrier from 1.26 to 1.52 eV, so it probably depends on the cell's size too.", "r²SCAN+rVV10": 1.52, "HSE06+rVV10": 1.69, "rev-vdW-DF2": 0.4, "RPBE": 0.39}, {"member": "Re", "note": "A trap lies on the path, out of which the atom has to climb about 1.5 eV in r²SCAN+rVV10, more than the barrier from above. On the way from below the atom meets a trap, out of which it has to climb about 1.1 eV in r²SCAN+rVV10, more than the barrier from that side. In r²SCAN+rVV10 the cell's moment is 3 μB at the upper landing and 1 at the top, so the barrier assumes that the spin changes freely on the way. In r²SCAN+rVV10 the opening holds the atom 5.0 eV more tightly than the perfect sheet does, so getting away costs more than passing.", "r²SCAN+rVV10": 1.2, "HSE06+rVV10": 1.31, "rev-vdW-DF2": 0.6, "RPBE": 0.72}, {"member": "Ir", "note": "A trap lies on the path, out of which the atom has to climb about 3.4 eV in r²SCAN+rVV10, more than the barrier from above. On the way from below the atom meets a trap, out of which it has to climb about 2.6 eV in r²SCAN+rVV10, more than the barrier from that side.", "r²SCAN+rVV10": 1.46, "HSE06+rVV10": 1.32, "rev-vdW-DF2": 1.02, "RPBE": 1.12}, {"member": "Pt", "note": "A trap lies on the path, out of which the atom has to climb about 3.3 eV in r²SCAN+rVV10, more than the barrier from above. On the way from below the atom meets a trap, out of which it has to climb about 1.0 eV in r²SCAN+rVV10, more than the barrier from that side.", "r²SCAN+rVV10": 2.23, "HSE06+rVV10": 2.06, "rev-vdW-DF2": 1.94, "RPBE": 2.07}, {"member": "Au", "r²SCAN+rVV10": 2.25, "HSE06+rVV10": 2.15, "rev-vdW-DF2": 1.79, "RPBE": 1.64}, {"member": "Pb", "note": "In r²SCAN+rVV10 the cell's moment is 2 μB at the upper landing and 0 at the top, so the barrier assumes that the spin changes freely on the way.", "r²SCAN+rVV10": 1.76, "HSE06+rVV10": 1.6, "rev-vdW-DF2": 1.21, "RPBE": 1.48}, {"member": "Bi", "note": "On the way from below the atom meets a trap, out of which it has to climb about 1.8 eV in r²SCAN+rVV10, more than the barrier from that side. The path crosses the sheet about 5.2 Å from the defect's middle, and so beside the opening. The finer k-mesh moved r²SCAN+rVV10's barrier from 3.13 to 3.38 eV, so it probably depends on the cell's size too.", "r²SCAN+rVV10": 3.38, "HSE06+rVV10": 3.32, "rev-vdW-DF2": 2.92, "RPBE": 2.89}]}, {"quantity": "the atom's binding energy in the deepest minimum that was found at the opening with the sheet's atoms in their places, from the free atom (positive where it binds), in eV", "methods_and_checks": ["Plane-wave PAW DFT in our DFT code, on a neutral, free-standing sheet. r²SCAN+rVV10 (in TaS₂ and NbS₂, rev-vdW-DF2) relaxed the minima and paths, which the learned potential PET-MAD-S 1.6 proposed, and the other functionals are single points at its structures. The barriers are unchecked, as we found no measured one for a metal's passage through a known opening. Against related measurements, mostly on supported sheets or bulk crystals, r²SCAN+rVV10 missed two of our marks. Taking a top under the free atom's energy plus 0.3 eV as passable, it gave 4 of 5 reported outcomes (3 of them inferred with DFT's help), but not the only one that was blocked, Au at bilayer silica. For K on graphene it gave a binding 46% (0.46 eV) stronger, and a height just over 7% lower, than those on graphite, against marks of 25% and 7%. It met our marks on 6 bond lengths in graphene's holes (1.2% off on average; 4 are EXAFS fits of N-doped carbon powders) and on adatoms' sites and magnetism (5 of 6 right, but not Co's site). The search can miss a lower path or minimum. A second one, with other random starts and twice the effort, moved 5 of 58 random cases' barriers by over 0.1 eV: one down by 0.4 eV (53%), and four up by 8 to 14%. Another learned potential led DFT to a barrier over 0.1 eV lower in 2 of 27 (by 4 to 5%), and to such a deeper minimum in 1 of 28 (by 7% of its binding). Cells about twice as large moved 10 barriers by 0.05 eV on average (1.5% of their mean, but 45% of the smallest), and their binding energies by up to 7%, though the cases that depend most on the k-mesh weren't among them. In 4 cases VASP, on the same structures, differed by up to 0.02 eV in the barrier (at most 8%) and up to 0.13 eV in the binding energy (29% of that one)."], "members": [{"member": "Li", "r²SCAN+rVV10": 2.45, "HSE06+rVV10": 2.37, "rev-vdW-DF2": 2.33, "RPBE": 2.08}, {"member": "Na", "r²SCAN+rVV10": 2.11, "HSE06+rVV10": 1.99, "rev-vdW-DF2": 1.86, "RPBE": 1.61}, {"member": "Mg", "note": "In r²SCAN+rVV10 a minimum with an atom of the sheet out of its place lies 0.97 eV deeper. In its deepest minimum the guest has opened a bond of the sheet, and pushed one In 1.9 Å from its site. That minimum still counts, as each atom keeps at least half of its bonds.", "r²SCAN+rVV10": 1.41, "HSE06+rVV10": 1.24, "rev-vdW-DF2": 1.17, "RPBE": 0.8}, {"member": "Al", "note": "In r²SCAN+rVV10 a minimum with an atom of the sheet out of its place lies 0.52 eV deeper.", "r²SCAN+rVV10": 2.66, "HSE06+rVV10": 2.72, "rev-vdW-DF2": 2.21, "RPBE": 1.72}, {"member": "K", "r²SCAN+rVV10": 2.5, "HSE06+rVV10": 2.38, "rev-vdW-DF2": 2.23, "RPBE": 1.89}, {"member": "Ca", "note": "In r²SCAN+rVV10 a minimum with an atom of the sheet out of its place lies 0.3 eV deeper.", "r²SCAN+rVV10": 3.31, "HSE06+rVV10": 2.98, "rev-vdW-DF2": 2.97, "RPBE": 2.44}, {"member": "Sc", "note": "In r²SCAN+rVV10 a minimum with an atom of the sheet out of its place lies 1.33 eV deeper.", "r²SCAN+rVV10": 3.73, "HSE06+rVV10": 3.42, "rev-vdW-DF2": 3.56, "RPBE": 3.0}, {"member": "Ti", "note": "In r²SCAN+rVV10 a minimum with an atom of the sheet out of its place lies 0.4 eV deeper.", "r²SCAN+rVV10": 4.21, "HSE06+rVV10": 3.95, "rev-vdW-DF2": 4.68, "RPBE": 4.04}, {"member": "V", "r²SCAN+rVV10": 3.9, "HSE06+rVV10": 3.61, "rev-vdW-DF2": 4.1, "RPBE": 3.48}, {"member": "Cr", "r²SCAN+rVV10": 2.58, "HSE06+rVV10": 2.18, "rev-vdW-DF2": 2.94, "RPBE": 2.31}, {"member": "Mn", "r²SCAN+rVV10": 2.74, "HSE06+rVV10": 2.03, "rev-vdW-DF2": 2.92, "RPBE": 2.44}, {"member": "Fe", "r²SCAN+rVV10": 3.92, "HSE06+rVV10": 2.98, "rev-vdW-DF2": 3.99, "RPBE": 3.34}, {"member": "Co", "r²SCAN+rVV10": 4.21, "HSE06+rVV10": 3.25, "rev-vdW-DF2": 4.5, "RPBE": 3.7}, {"member": "Ni", "r²SCAN+rVV10": 4.98, "HSE06+rVV10": 4.1, "RPBE": 4.31}, {"member": "Cu", "r²SCAN+rVV10": 3.11, "HSE06+rVV10": 2.64, "rev-vdW-DF2": 2.53, "RPBE": 1.91}, {"member": "Ga", "note": "In r²SCAN+rVV10 a minimum with an atom of the sheet out of its place lies 0.07 eV deeper.", "r²SCAN+rVV10": 2.23, "HSE06+rVV10": 2.27, "rev-vdW-DF2": 1.7, "RPBE": 1.05}, {"member": "Sr", "note": "In r²SCAN+rVV10 a minimum with an atom of the sheet out of its place lies 0.2 eV deeper.", "r²SCAN+rVV10": 3.33, "HSE06+rVV10": 3.08, "rev-vdW-DF2": 2.91, "RPBE": 2.37}, {"member": "Y", "note": "In r²SCAN+rVV10 a minimum with an atom of the sheet out of its place lies 1.29 eV deeper. The finer k-mesh moved r²SCAN+rVV10's barrier from 0.68 to 0.81 eV, so it probably depends on the cell's size too.", "r²SCAN+rVV10": 4.16, "HSE06+rVV10": 4.15, "rev-vdW-DF2": 3.92, "RPBE": 3.3}, {"member": "Zr", "r²SCAN+rVV10": 5.31, "HSE06+rVV10": 5.63, "rev-vdW-DF2": 5.67, "RPBE": 4.93}, {"member": "Nb", "HSE06+rVV10": 4.28, "rev-vdW-DF2": 4.52, "RPBE": 3.57}, {"member": "Mo", "r²SCAN+rVV10": 4.34, "HSE06+rVV10": 4.49, "rev-vdW-DF2": 4.84, "RPBE": 3.9}, {"member": "Ru", "r²SCAN+rVV10": 6.25, "HSE06+rVV10": 6.0, "rev-vdW-DF2": 6.49, "RPBE": 5.41}, {"member": "Rh", "r²SCAN+rVV10": 6.2, "HSE06+rVV10": 5.93, "rev-vdW-DF2": 6.26, "RPBE": 5.22}, {"member": "Pd", "r²SCAN+rVV10": 5.27, "HSE06+rVV10": 4.79, "rev-vdW-DF2": 4.72, "RPBE": 3.87}, {"member": "Ag", "r²SCAN+rVV10": 2.1, "HSE06+rVV10": 1.9, "rev-vdW-DF2": 1.71, "RPBE": 0.98}, {"member": "Cd", "note": "In r²SCAN+rVV10 a minimum with an atom of the sheet out of its place lies 0.3 eV deeper.", "r²SCAN+rVV10": 0.34, "HSE06+rVV10": 0.35, "rev-vdW-DF2": 0.24, "RPBE": -0.08}, {"member": "In", "r²SCAN+rVV10": 1.99, "HSE06+rVV10": 2.0, "rev-vdW-DF2": 1.94, "RPBE": 1.43}, {"member": "Sn", "r²SCAN+rVV10": 3.02, "HSE06+rVV10": 3.3, "rev-vdW-DF2": 2.6, "RPBE": 1.71}, {"member": "Sb", "note": "The finer k-mesh moved r²SCAN+rVV10's binding energy from 2.68 to 3.01 eV, so it probably depends on the cell's size too. The finer k-mesh moved r²SCAN+rVV10's barrier from 2.95 to 3.24 eV, so it probably depends on the cell's size too.", "r²SCAN+rVV10": 3.01, "HSE06+rVV10": 3.19, "rev-vdW-DF2": 2.69, "RPBE": 1.8}, {"member": "Cs", "note": "The finer k-mesh moved r²SCAN+rVV10's barrier from 3.24 to 3.53 eV, so it probably depends on the cell's size too.", "r²SCAN+rVV10": 2.71, "HSE06+rVV10": 2.61, "rev-vdW-DF2": 2.42, "RPBE": 2.02}, {"member": "Hf", "note": "In r²SCAN+rVV10 a minimum with an atom of the sheet out of its place lies 0.46 eV deeper. The finer k-mesh moved r²SCAN+rVV10's barrier from 0.31 to 0.38 eV, so it probably depends on the cell's size too. At the landing from below the guest has pulled one of the sheet's atoms from its place, so the opening has changed.", "r²SCAN+rVV10": 5.57, "HSE06+rVV10": 5.6, "rev-vdW-DF2": 5.38, "RPBE": 4.72}, {"member": "Ta", "note": "In r²SCAN+rVV10 a minimum with an atom of the sheet out of its place lies 0.7 eV deeper. The finer k-mesh moved r²SCAN+rVV10's barrier from 0.43 to 0.51 eV, so it probably depends on the cell's size too.", "HSE06+rVV10": 5.1, "rev-vdW-DF2": 5.04, "RPBE": 4.18}, {"member": "W", "note": "The finer k-mesh moved r²SCAN+rVV10's barrier from 1.26 to 1.52 eV, so it probably depends on the cell's size too.", "r²SCAN+rVV10": 5.64, "HSE06+rVV10": 5.82, "rev-vdW-DF2": 5.85, "RPBE": 4.91}, {"member": "Re", "r²SCAN+rVV10": 5.7, "HSE06+rVV10": 5.58, "rev-vdW-DF2": 5.57, "RPBE": 4.65}, {"member": "Ir", "r²SCAN+rVV10": 7.22, "HSE06+rVV10": 7.1, "rev-vdW-DF2": 7.13, "RPBE": 6.22}, {"member": "Pt", "r²SCAN+rVV10": 7.19, "HSE06+rVV10": 7.0, "rev-vdW-DF2": 6.73, "RPBE": 5.86}, {"member": "Au", "r²SCAN+rVV10": 3.26, "HSE06+rVV10": 2.97, "rev-vdW-DF2": 2.75, "RPBE": 1.87}, {"member": "Pb", "r²SCAN+rVV10": 2.5, "HSE06+rVV10": 2.59, "rev-vdW-DF2": 2.32, "RPBE": 1.64}, {"member": "Bi", "note": "The path crosses the sheet about 5.2 Å from the defect's middle, and so beside the opening. The finer k-mesh moved r²SCAN+rVV10's barrier from 3.13 to 3.38 eV, so it probably depends on the cell's size too.", "r²SCAN+rVV10": 2.56, "HSE06+rVV10": 2.77, "rev-vdW-DF2": 2.49, "RPBE": 1.64}]}]}